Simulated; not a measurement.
{"formula": "ZrO2", "space_group": "Pbca", "property": "spin–orbit splittings at the band edges", "method": {"name": "r²SCAN with spin–orbit coupling", "program": "dft", "known_error": "In our tests on 11 semiconductors with no atom heavier than tellurium, r²SCAN's split-off energies were typically 5% under the measured ones (in Carrier and Wei, arXiv:cond-mat/0403409), while its gaps are usually too narrow, and its spin splittings have had only one test against measurement (Sakano et al., arXiv:1205.3005)."}, "notes": ["The bands, and so the gap, were made self-consistent with spin–orbit coupling, with no atom moved.", "The crystal has an inversion, which with time reversal keeps every level twofold, so no band's spins are split.", "Coordinates of k are in the reciprocal axes of the conventional cell.", "The remaining notes are on the crystal's structure and ground state.", "The gap in r²SCAN is typically 20 to 30% too narrow, by our tests."], "values": {"r²SCAN_gap_without_the_coupling_eV": 4.28, "r²SCAN_gap_with_the_coupling_eV": 4.28, "valence_top_at": "near k = (0, 0, 0.08)", "conduction_bottom_at": "near k = (0.38, 0, 0.15)", "valence_spin_splitting_meV": 0, "valence_spin_splitting_coefficient_α_eV_Å": 0, "conduction_spin_splitting_meV": 0, "conduction_spin_splitting_coefficient_α_eV_Å": 0}, "measured": ["Measured on ZrO2 (phase not stated): band gap 5.8 eV.", "Measured on ZrO2 (P21/c): band gap 5.5 eV.", "Measured on ZrO2 (phase not stated): band gap 5.8 eV (gate oxide)."], "structure": {"cell": {"a": 5.099, "b": 10.092, "c": 5.27}, "sites": [["Zr", "8c", 0.247, 0.1155, 0.0342], ["O", "8c", 0.0022, 0.0222, 0.7388], ["O", "8c", 0.1277, 0.7104, 0.3742]], "relaxed_in": "r²SCAN", "starting_structure": "a calculated one from the Materials Project"}, "ground_state": {"method": "r²SCAN", "program": "dft", "energy_above_hull_meV_per_atom": 13, "magnetic_order": "none"}, "notes_on_the_results": {"notes": ["Without the coupling, neither edge is a threefold level that lies clear of the other bands, so no split-off energy is given.", "The remaining notes are on the crystal's structure and ground state.", "The crystal lies 13 meV per atom above another structure of this formula, a measured one (COD 2300296) in space group P2_1/c."]}, "run_times": {"this_property": ["r²SCAN+SOC single point with band energies (24 atoms, 48 k-points, with a search for the band edges): 11 min on 16 vCPUs (AMD EPYC)."]}}